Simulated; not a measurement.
{"formula": "Rb(H2SeO3)(HSeO3)", "space_group": "P2_12_12_1", "property": "relaxed structure and ground state", "method": {"name": "vdW-DF2", "program": "VASP 6.6.1", "in_general": "The crystal is relaxed with density functional theory in VASP, a plane-wave PAW code, using vdW-DF2, a nonlocal van der Waals functional, with spin. DFT starts from a learned potential's guess (PET-MAD or PET-OMat) where that lies near the starting structure, and from the starting structure too where the guess goes far. A few collinear magnetic orders are tried wherever a moment survives, and the relaxation keeps the starting symmetry unless such an order lowers it. All this is at 0 K, for perfectly ordered crystals, without zero-point energy, spin–orbit coupling or a Hubbard U. VASP gives the energies, forces and stresses, and our own optimiser moves the atoms and the cell, with the stress corrected for the finite cutoff."}, "structure": {"cell": {"a": 6.037, "b": 6.475, "c": 18.132}, "sites": [["Rb", "4a", 0.0165, 0.0304, 0.3323], ["H", "4a", 0.0281, 0.2416, 0.7114], ["H", "4a", 0.157, 0.055, 0.1425], ["H", "4a", 0.2267, 0.6922, 0.5205], ["Se", "4a", 0.0276, 0.9131, 0.9954], ["Se", "4a", 0.0481, 0.4353, 0.8563], ["O", "4a", 0.0325, 0.4465, 0.4118], ["O", "4a", 0.0539, 0.7152, 0.8356], ["O", "4a", 0.1882, 0.3221, 0.7866], ["O", "4a", 0.2048, 0.5605, 0.5488], ["O", "4a", 0.2347, 0.8885, 0.6802], ["O", "4a", 0.253, 0.0668, 0.9785]], "relaxed_in": "vdW-DF2", "starting_structure": "a measured one from the Crystallography Open Database", "before_relaxation": {"space_group": "P2_12_12_1", "cell": {"a": 5.899, "b": 6.243, "c": 17.909}, "sites": [["Rb", "4a", 0.0121, 0.0163, 0.3322], ["H", "4a", 0.0215, 0.252, 0.7205], ["H", "4a", 0.1486, 0.0346, 0.1354], ["H", "4a", 0.232, 0.7093, 0.5114], ["Se", "4a", 0.0191, 0.9187, 0.9914], ["Se", "4a", 0.0337, 0.4536, 0.855], ["O", "4a", 0.027, 0.4393, 0.4147], ["O", "4a", 0.0588, 0.7203, 0.8285], ["O", "4a", 0.1729, 0.3248, 0.7889], ["O", "4a", 0.2067, 0.5674, 0.5417], ["O", "4a", 0.2417, 0.9059, 0.6752], ["O", "4a", 0.2425, 0.0708, 0.9733]]}}, "values": {"volume_Å3_per_atom": 14.77, "density_g_per_cm3": 3.21, "formation_energy_eV_per_atom": -1.077, "band_gap_eV": 3.7, "least_direct_gap_eV": 3.7, "magnetic_order": "none"}, "measured": ["Measured at an unlisted temperature: a = 5.899 Å, b = 6.243 Å and c = 17.909 Å (Kristallografiya 22, 69, 1977; COD 1530500). The relaxed volume is 7.5% larger. In the measured cell, the relaxed fractional coordinates put every atom but H within 0.15 Å of its measured place, and every H within 0.20 Å. A measured place of H is often rough, above all where it was found with X-rays, which hardly see H and put it too near the atom that it is bonded to."], "notes_on_the_results": {"notes": ["Relaxed Rb(H₂SeO₃)(HSeO₃): space group P2_12_12_1, 48 atoms in the primitive cell, 14.77 Å³ per atom, 3.21 g/cm³", "Neighbours: Rb has 8 O at 2.92 to 3.21 Å [1 more O at 3.82 Å]. H1 has 1 O at 1.00 Å, and faces 1 O at 1.75 Å (O–H···O 171°). H2 and H3 have 1 O at 1.00 to 1.01 Å, and face 1 O at 1.66 to 1.74 Å (O–H···O 174°). Se1 and Se2 have 3 O at 1.69 to 1.88 Å [SeO₃ trigonal pyramid]. O1 has 1 H at 1.66 Å on another atom, 1 Se at 1.74 Å and 1 Rb at 3.06 Å. O2 and O4 have 1 H at 1.00 Å, 1 Se at 1.85 to 1.88 Å and 1 Rb at 2.92 to 3.07 Å. O3 has 1 Se at 1.69 Å and 2 Rb at 3.01 and 3.08 Å. O5 has 1 H at 1.01 Å, 1 Se at 1.86 Å and 2 Rb at 3.18 and 3.21 Å. O6 has 1 Se at 1.71 Å and 1 Rb at 3.06 Å.", "Formation energy: −1.077 eV per atom, from bcc Rb (space group Im-3m), H₂ molecules, trigonal Se (space group P3_121) and O₂ molecules.", "Magnetism: no moments survive from a start with parallel spins.", "Band gap (vdW-DF2): 3.70 eV, direct, at the zone-boundary point k = (0, 0.5, 0). Here k is in the reciprocal axes of the conventional cell."]}, "run_times": {"this_calculation": ["The learned potential PET-MAD, first guess at the structure, which DFT may not use (48 atoms): 28 s on 4 vCPUs (AMD EPYC).", "VASP, vdW-DF2 single point, 2 runs (48 atoms): 4.8 min (9 k-points, spin-polarised, light settings) and 5.9 min (32 k-points) on 32 vCPUs.", "The learned potential PET-OMat, finite-difference Hessian to precondition DFT's relaxation (48 atoms): 13 s on 4 vCPUs (Intel Xeon).", "VASP, vdW-DF2 relaxation (48 atoms, 9 k-points, 8 steps): 20 min on 32 vCPUs (AMD EPYC).", "VASP, vdW-DF2 single point with band energies (48 atoms, 12 k-points, bands at 70 k-points): 15 min on 32 vCPUs (AMD EPYC).", "Together these used 25 vCPU-hours."]}}